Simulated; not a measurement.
{"series": "The residual resistivity of amorphous Ru–Si", "what_changes": "the share of Si", "about": "These values are gathered from the members' own records, and the series may have further members that aren't given here. A pair of members is compared in the methods that have both. The methods disagree on it if two put it in opposite orders, each by more than any stated margin, and it's otherwise too close to tell if one is within that margin. Signs are counted likewise. A percentage is null where the mean size is within the margin. Agreement between methods doesn't show that they're right.", "quantities": [{"quantity": "the residual resistivity, in µΩ·cm", "methods_and_checks": ["The Kubo–Greenwood formula on plane-wave DFT in VASP, with our own extrapolation from an added scattering rate η to none, in three glasses of about 140 atoms that a learned potential quenched, with their atoms at rest after relaxations by a learned potential and then PBEsol. The cells' scatter leaves a value unsure by several per cent or more, in all the methods alike, so close members' order is unsure. We haven't tested the size of the glass's cell, or the speed of its quench. This method missed its lab check on glasses. r²SCAN (or PBEsol, for one with moments) was off by a factor of 1.5 on average, where our limit for passing is 1.35, against the measured resistivities of 14 amorphous alloys of transition metals with Si, Al or N. It was too low for 12 of them, and sevenfold too low for the richest in Si. It also put two of Ti with Si in the wrong order, among three pairs that differ only in composition. All were of two elements, only one had N, and none had Cu, Ru, Rh, Ir, B, C, O or two transition metals."], "members": [{"member": "20.0 at.% Si", "r²SCAN": 129.0, "PBEsol": 125.0, "LDA": 124.0}, {"member": "33.3 at.% Si", "r²SCAN": 181.0, "PBEsol": 170.0, "LDA": 168.0}, {"member": "50.0 at.% Si", "note": "Above about 300 µΩ·cm, localisation and the functionals' too small gaps matter, so the true value may be far higher.", "r²SCAN": 407.0, "PBEsol": 370.0, "LDA": 364.0}, {"member": "65.0 at.% Si", "note": "Above about 300 µΩ·cm, localisation and the functionals' too small gaps matter, so the true value may be far higher. In our lab check, glasses with 65% of Si or more came out too low, by up to sevenfold.", "r²SCAN": 673.0, "PBEsol": 615.0, "LDA": 608.0}, {"member": "80.0 at.% Si", "note": "Above about 300 µΩ·cm, localisation and the functionals' too small gaps matter, so the true value may be far higher. In our lab check, glasses with 65% of Si or more came out too low, by up to sevenfold. A relaxation stopped early, with forces of up to 0.14 eV/Å and pressures of up to 0.1 GPa.", "r²SCAN": 376.0, "PBEsol": 329.0, "LDA": 330.0}], "agreement": {"margin": 10.0, "all methods": {"on_each_member's_sign": {"agree": 5, "disagree": 0}, "on_each_pair's_order": {"agree": 10, "disagree": 0}}, "PBEsol against r²SCAN": {"on_each_member's_sign": {"agree": 5, "disagree": 0}, "on_each_pair's_order": {"agree": 10, "disagree": 0}, "mean_difference": -31.4, "mean_absolute_difference_as_percent_of_the_mean_size": 8.9, "mean_absolute_difference_in_changes_between_members_as_percent_of_their_mean_size": 11.0}, "LDA against r²SCAN": {"on_each_member's_sign": {"agree": 5, "disagree": 0}, "on_each_pair's_order": {"agree": 10, "disagree": 0}, "mean_difference": -34.4, "mean_absolute_difference_as_percent_of_the_mean_size": 9.7, "mean_absolute_difference_in_changes_between_members_as_percent_of_their_mean_size": 11.6}}}]}